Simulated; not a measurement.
{"formula": "Mo2GeB", "space_group": "P6_3/mmc", "property": "relaxed structure and formation energy", "method": {"name": "r²SCAN", "program": "dft", "known_error": "On alloys and other crystals with few anions or none in our tests, it missed measured formation enthalpies by 0.05 eV per atom and volumes by 1.5% on average. Its competing phases and elements may have used any of our builds. Put on one zero, their energies agreed within 0.13 meV per atom in nine of ten, but about one magnetic run in fifty ended in another state."}, "notes": ["A learned potential took the relaxation's first steps, and DFT finished it. No distortion of lower symmetry was looked for, except any that an order of spins or orbitals brings, so the crystal may be unstable against one.", "The hull is built from a list of measured and predicted phases of these elements, in the same method. Most of those were relaxed by a learned potential and then loosely by DFT, which in a few left the potential's cell as it was.", "In our tests the cohesive energies of 22 transition metals missed by 0.4 eV per atom on average, and a compound carries its elements' errors in proportion.", "The states at the Fermi level are averaged over about 0.1 eV.", "The formation energy is relative to bcc Mo, diamond Ge and α-rhombohedral B.", "Our list of phases has no other structure of this formula, so none was compared."], "values": {"formation_energy_eV_per_atom": -0.239, "energy_above_hull_meV_per_atom": 98, "cohesive_energy_eV_per_atom": 5.57, "band_gap_eV": 0.0, "states_at_fermi_level_per_eV_per_atom": 0.43, "unenhanced_sommerfeld_coefficient_mJ_per_K2_per_mol_of_atoms": 1.01, "density_g_per_cm3": 8.44, "volume_Å3_per_atom": 13.54, "magnetic_order": "none", "dimensions_of_bonding": 3, "is_polar": false, "nearest_neighbours_Å": {"Mo–B": 2.19, "Mo–Ge": 2.62}, "neighbours": {"Mo": "3 B at 2.19 Å, 3 Ge at 2.62 Å and 9 Mo (3 at 2.98 and 6 at 3.22 Å)", "Ge": "6 Mo at 2.62 Å [trigonal prism]", "B": "6 Mo at 2.19 Å [BMo₆ octahedron, angles 85 to 95°]"}, "shortest_distances_of_other_pairs_Å": {"Ge–Ge": 3.22}, "lowest_mixture_of_other_formulas": [{"formula": "MoB", "space_group": "I4_1/amd", "share_of_atoms": 0.5, "formation_energy_eV_per_atom": -0.525, "structure_is_from": "the Materials Project"}, {"formula": "MoGe2", "space_group": "Pnma", "share_of_atoms": 0.3, "formation_energy_eV_per_atom": -0.144, "structure_is_from": "the Materials Project"}, {"formula": "Mo3Ge", "space_group": "Pm-3n", "share_of_atoms": 0.2, "formation_energy_eV_per_atom": -0.155, "structure_is_from": "the Materials Project"}], "energy_above_that_mixture_meV_per_atom": 98}, "structure": {"cell": {"a": 3.223, "c": 12.037}, "sites": [["Mo", "4f", "1/3", "2/3", 0.5966], ["Ge", "2c", "1/3", "2/3", 0.25], ["B", "2a", 0, 0, 0]], "relaxed_in": "r²SCAN", "before_relaxation": {"source": "a calculated one from the Open Quantum Materials Database", "space_group": "P6_3/mmc", "cell": {"a": 3.202, "c": 12.35}, "sites": [["Mo", "4f", "1/3", "2/3", 0.5958], ["Ge", "2c", "1/3", "2/3", 0.25], ["B", "2a", 0, 0, 0]]}}, "notes_on_the_results": {"notes": ["No lower state came from starting with parallel spins."]}, "run_times": {"relaxation_and_ground_state": ["The learned potential PET-MAD, first guess at the structure, which DFT may not use (8 atoms): 10 s on 4 vCPUs (AMD EPYC).", "r²SCAN single point, 5 runs (8 atoms): from 4 s (363 k-points, light settings) to 9 s (363 k-points, spin-polarised, light settings) on 4 vCPUs (AMD EPYC), summing to 38 s.", "r²SCAN relaxation (8 atoms, 432 k-points, 4 steps): 9 s on 4 vCPUs (AMD EPYC).", "r²SCAN single point with band energies (8 atoms, 576 k-points, bands at 184 k-points): 12 s on 4 vCPUs (AMD EPYC).", "Together these used 4.6 vCPU-minutes."]}}